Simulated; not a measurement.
{"formula": "Lu2CCl2", "space_group": "R-3m", "property": "Seebeck coefficient against doping and temperature", "of": {"carriers": "electrons"}, "method": {"name": "Boltzmann equation at a constant relaxation time, on r²SCAN's bands with spin–orbit coupling and without rVV10", "program": "The DFT code and BoltzTraP2 26.3.1", "known_error": "In our only tests with gaps over 1 eV in r²SCAN, on three oxides and TiCoSb, whose gaps reach 2.2 eV, it fell short of all 14 measured coefficients, typically by a third. Our checks add no k-points between the lines that a note describes, so a value can occasionally be off by several times what they show, above all where many bands cross near an edge, as in a supercell."}, "notes": ["Each mass is that of one parabolic band with as many electrons and the same conductivity or Seebeck coefficient. Those are of the electrons alone, and count the undoped crystal's own among them.", "While one sign of carrier conducts, the coefficient depends on how the relaxation time changes with energy, and not on its length. The second set of values has scattering in proportion to the density of states, which in doped crystals missed measurements by more, nearly always falling short, and sometimes had the wrong sign.", "The highest power factor is sought among the dopings of 10¹⁷ to 10²¹ per cm³ that give the coefficient the carriers' own sign, and leave the Fermi level within 0.5 eV of the gap.", "Doping only moves the Fermi level in the static crystal's bands, which is crude at 10²¹ per cm³. Phonon drag and polarons are left out, and whether the crystal can be so doped or so heated isn't calculated.", "The remaining notes are on the crystal's structure and ground state.", "The gap in r²SCAN+rVV10 is typically 20 to 30% too narrow, by our tests."], "caution": "Some of these results are doubtful; see the notes after them.", "values": {"net_doping_per_cm3": [1e+18, 1e+19, 1e+20, 1e+21], "seebeck_coefficient_microvolt_per_K": {"300 K": [-604, -406, -209, -44], "600 K": [-665, -467, -269, -82], "900 K": [-636, -502, -304, -112]}, "seebeck_coefficient_with_scattering_by_density_of_states_microvolt_per_K": {"300 K": [-593, -396, -202, -40], "600 K": [-658, -460, -262, -76], "900 K": [-669, -494, -297, -104]}, "seebeck_coefficient_by_axis_microvolt_per_K": {"a": {"300 K": [-604, -406, -209, -44], "600 K": [-666, -467, -269, -82], "900 K": [-636, -502, -304, -112]}, "c": {"300 K": [-535, -337, -144, -32], "600 K": [-610, -412, -217, -67], "900 K": [-496, -459, -266, -102]}}, "conductivity_over_relaxation_time_1e18_per_ohm_m_s": {"300 K": [0.055, 0.55, 5.5, 50], "600 K": [0.053, 0.53, 5.3, 49], "900 K": [0.061, 0.51, 5.1, 48]}, "conductivity_over_relaxation_time_by_axis_1e18_per_ohm_m_s": {"a": {"300 K": [0.083, 0.83, 8.2, 75], "600 K": [0.08, 0.8, 7.9, 74], "900 K": [0.091, 0.77, 7.6, 72]}, "c": {"300 K": [0.00049, 0.0048, 0.038, 0.15], "600 K": [0.00028, 0.0028, 0.025, 0.15], "900 K": [0.00028, 0.0022, 0.021, 0.15]}}, "undoped_seebeck_coefficient_microvolt_per_K": {"600 K": -683, "900 K": -449}, "undoped_seebeck_coefficient_with_scattering_by_density_of_states_microvolt_per_K": {"600 K": -976, "900 K": -681}, "undoped_seebeck_coefficient_by_axis_microvolt_per_K": {"a": {"600 K": -685, "900 K": -450}, "c": {"600 K": 23, "900 K": -35}}, "undoped_conductivity_over_relaxation_time_1e18_per_ohm_m_s": {"600 K": 0.00036, "900 K": 0.027}, "undoped_conductivity_over_relaxation_time_by_axis_1e18_per_ohm_m_s": {"a": {"600 K": 0.00053, "900 K": 0.04}, "c": {"600 K": 3.1e-06, "900 K": 0.00017}}, "undoped_carriers_of_each_sign_per_cm3": {"600 K": 5500000000000000.0, "900 K": 4.2e+17}, "fermi_level_above_the_conduction_band_bottom_eV": {"300 K": [-0.12, -0.06, 0.0, 0.17], "600 K": [-0.29, -0.17, -0.04, 0.16], "900 K": [-0.46, -0.29, -0.11, 0.15]}, "conductivity_mass_in_electron_masses": {"300 K": [0.51, 0.51, 0.51, 0.56], "600 K": [0.53, 0.53, 0.53, 0.57], "900 K": [0.55, 0.55, 0.55, 0.59]}, "seebeck_mass_in_electron_masses": {"300 K": [2.4, 2.4, 2.2, 1.5], "600 K": [1.9, 1.9, 1.8, 1.4], "900 K": [1.7, 1.7, 1.6, 1.4]}, "highest_power_factor_over_relaxation_time_1e10_W_per_m_K2_s": {"300 K": 25, "600 K": 48, "900 K": 70}, "doping_at_that_power_factor_per_cm3": {"300 K": 2e+20, "600 K": 3e+20, "900 K": 5e+20}, "seebeck_coefficient_at_that_power_factor_microvolt_per_K": {"300 K": -167, "600 K": -171, "900 K": -170}, "gap_of_these_bands_eV": 1.17}, "structure": {"cell": {"a": 3.577, "c": 27.098}, "sites": [["Lu", "6c", 0, 0, 0.3809], ["C", "3a", 0, 0, 0], ["Cl", "6c", 0, 0, 0.2223]], "relaxed_in": "r²SCAN+rVV10", "starting_structure": "a calculated one from the Materials Project"}, "ground_state": {"method": "r²SCAN+rVV10", "program": "dft", "energy_above_hull_meV_per_atom": 0, "magnetic_order": "none"}, "notes_on_the_results": {"notes": ["The undoped crystal's own electrons and holes change the coefficient by 10 μV/K or more up to 10¹⁸ per cm³ at 900 K, and the second set's often at heavier doping and lower temperature too. Those values hang on the gap, and on giving electrons and holes the same relaxation time. r²SCAN usually makes a gap too narrow. HSE06 gives these bands a gap of 1.68 eV.", "The bands have a gap of 1.17 eV, against a gap of 1.19 eV without spin–orbit coupling.", "Within 0.3 eV of their bottom, the conduction bands have minima at the zone-boundary point k = (0.5, 0, 0.5) (3 valleys). Here k is in the reciprocal axes of the conventional cell. Valleys with a barrier of under 15 meV between them count as one. Where two bands cross, the interpolation can make the crossing look like a valley.", "The sums count the calculated bands' states within 1.2 eV of the band edges, with BoltzTraP2's limit on the Fermi function's argument (fd._FD_XMAX) set to 60. For the second set, our script finds the mean squared velocity at each energy in bins of 0.005 meV, on up to eight randomly shifted k-meshes.", "BoltzTraP2 interpolated the bands from 582 k-points that symmetry leaves distinct, and misses further points near the edges by about 1 meV. The crystal's lattice planes lie up to 9.0 Å apart, so each k-point near a band edge was put on a line of 12 across the zone, at right angles to those planes. As a check, the sums were repeated with lines of half as many, and with a Fourier series that is smoother from one line to the next, each time with other random shifts. That changes the given tables of Seebeck coefficients and conductivities by 2% or less, with a coefficient's size taken as at least 86 μV/K and at most 500.", "The undoped values hang on the gap, and the coefficient above all on the assumption that electrons and holes have the same relaxation time. At 600 K they hold only for a perfect crystal, since a real one's defects can outnumber so few carriers. At 300 K so few carriers cross the gap that they aren't given.", "The values without an axis are for grains of all orientations side by side. It can conduct under 5% as well along c as it does at best, so the coefficient there is of little use, and a few carriers of the other sign can set it."]}, "run_times": {"this_property": ["r²SCAN single point, 2 runs (5 atoms): 5 s (100 k-points) and 9 s (432 k-points) on 4 vCPUs (AMD EPYC).", "r²SCAN single point with band energies, 3 runs (5 atoms, 100 k-points): from 6 s (bands at 20 k-points) to 8 s (bands at 89 k-points) on 4 vCPUs (AMD EPYC), summing to 20 s.", "r²SCAN+SOC single point with band energies (5 atoms, 100 k-points, bands at 49 k-points): 13 s on 4 vCPUs (AMD EPYC).", "r²SCAN+SOC single point with band energies, 2 runs (5 atoms, 100 k-points): 12 s (bands at 175 k-points) and 13 s (bands at 168 k-points) on 16 vCPUs (AMD EPYC).", "r²SCAN+SOC single point with band energies (5 atoms, 100 k-points, bands at 236 k-points): 72 s on 4 vCPUs (Intel Xeon).", "BoltzTraP2, band interpolation and Boltzmann transport, 3 runs (5 atoms, 4 bands): from 10 s (582 irreducible k-points) to 15 s (395 irreducible k-points) on 4 vCPUs (AMD EPYC), summing to 35 s.", "BoltzTraP2, band interpolation and search for valleys (5 atoms, 4 bands, 352 irreducible k-points): 6 s on 4 vCPUs (AMD EPYC).", "Together these used 17 vCPU-minutes."]}}